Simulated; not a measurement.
{"formula": "CuGe2Se4", "space_group": "P-42m", "property": "relaxed structure and formation energy", "method": {"name": "r²SCAN+rVV10", "program": "dft"}, "notes": ["A learned potential took the relaxation's first steps, and DFT finished it. No distortion of lower symmetry was looked for, except any that an order of spins or orbitals brings, so the crystal may be unstable against one.", "The hull is built from a list of measured and predicted phases of these elements, in the same method. Most of those were relaxed by a learned potential and then loosely by DFT, which in a few left the potential's cell as it was.", "In our tests the cohesive energies of 22 transition metals missed by 0.4 eV per atom on average, and a compound carries its elements' errors in proportion.", "The states at the Fermi level are averaged over about 0.1 eV.", "The formation energy is relative to fcc Cu, diamond Ge and trigonal Se.", "Our list of phases has no other structure of this formula, so none was compared."], "values": {"formation_energy_eV_per_atom": -0.202, "energy_above_hull_meV_per_atom": 88, "cohesive_energy_eV_per_atom": 3.5, "band_gap_eV": 0.0, "states_at_fermi_level_per_eV_per_atom": 0.34, "unenhanced_sommerfeld_coefficient_mJ_per_K2_per_mol_of_atoms": 0.8, "density_g_per_cm3": 5.22, "volume_Å3_per_atom": 23.86, "magnetic_order": "none", "dimensions_of_bonding": 3, "is_polar": false, "nearest_neighbours_Å": {"Cu–Se": 2.39, "Ge–Se": 2.46}, "neighbours": {"Cu": "4 Se at 2.39 Å [CuSe₄ tetrahedron, angles 105 to 119°]", "Ge": "4 Se at 2.46 Å [GeSe₄ tetrahedron, angles 107 to 115°]", "Se": "1 Cu at 2.39 Å and 2 Ge at 2.46 Å"}, "shortest_distances_of_other_pairs_Å": {"Cu–Ge": 3.87, "Ge–Ge": 3.94}, "lowest_mixture_of_other_formulas": [{"formula": "GeSe2", "space_group": "I-42d", "share_of_atoms": 0.429, "formation_energy_eV_per_atom": -0.301, "structure_is_from": "the Materials Project"}, {"formula": "Cu5Ge2Se7", "space_group": "C2", "share_of_atoms": 0.4, "formation_energy_eV_per_atom": -0.299, "structure_is_by_analogy": true}, {"formula": "GeSe", "space_group": "R-3m", "share_of_atoms": 0.171, "formation_energy_eV_per_atom": -0.242, "structure_is_from": "Alexandria"}], "energy_above_that_mixture_meV_per_atom": 88}, "structure": {"cell": {"a": 5.574, "c": 5.374}, "sites": [["Cu", "1a", 0, 0, 0], ["Ge", "2f", 0.5, 0, 0.5], ["Se", "4n", 0.2613, 0.2613, 0.2266]], "relaxed_in": "r²SCAN+rVV10", "before_relaxation": {"source": "a calculated one from the Alexandria database", "space_group": "P-42m", "cell": {"a": 5.676, "c": 5.469}, "sites": [["Cu", "1a", 0, 0, 0], ["Ge", "2f", 0.5, 0, 0.5], ["Se", "4n", 0.2601, 0.2601, 0.2269]]}}, "notes_on_the_results": {"notes": ["Through its 4 Se, Cu shares corners with 8 Ge. Through its 4 Se, Ge shares corners with 4 Cu and 4 Ge (Ge–Se–Ge 106°).", "The GeSe in the mixture lies 29 meV per atom below a measured form, which is in space group Pnma (COD 1528768).", "No lower state came from starting with parallel spins."], "on_the_method": {"known_error": "On compounds with a large volume per atom in our tests, it missed measured formation enthalpies by 0.06 eV per atom and volumes by 1.7% on average. Its competing phases and elements may have used any of our builds. Put on one zero, their energies agreed within 0.13 meV per atom in nine of ten, but about one magnetic run in fifty ended in another state."}}, "run_times": {"relaxation_and_ground_state": ["The learned potential PET-MAD, first guess at the structure, which DFT may not use (7 atoms): 14 s on 4 vCPUs (AMD EPYC).", "r²SCAN+rVV10 single point, 5 runs (7 atoms): from 10 s (200 k-points, light settings) to 39 s (200 k-points, spin-polarised, light settings) on 4 vCPUs, summing to 1.8 min.", "r²SCAN+rVV10 relaxation, 2 runs (7 atoms): 13 s (588 k-points, 5 steps) and 14 s (250 k-points, 6 steps) on 16 vCPUs (AMD EPYC).", "r²SCAN+rVV10 single point with band energies (7 atoms, 250 k-points, bands at 129 k-points): 10 s on 16 vCPUs (AMD EPYC).", "Together these used 18 vCPU-minutes."]}}